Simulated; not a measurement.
{"formula": "Sb2P5O16", "space_group": "Pc", "property": "refractive index and optical absorption", "method": {"name": "r²SCAN by independent particles, moved to HSE06's gap, without excitons, local fields, phonons or spin–orbit coupling", "program": "dft", "known_error": "We have no test on magnets, and in our tests on 54 other crystals with direct gaps over 1.2 eV, it missed the refractive index measured below the gap by 3% on average."}, "notes": ["In a magnet one shift for all transitions is crude, and those within an ion's own shell, which colour many such crystals, are missing. If p, d or f levels of Sb form a band edge, spin–orbit coupling mixes them, which can brighten a weak or forbidden transition, though not one that parity forbids, and can shrink the spread between polarisations.", "The onsets share the error of HSE06's gap. We have no test on such magnets, and in our tests on 44 magnetic insulators of 3d metals HSE06 missed the measured gap by 0.7 eV on average.", "Coordinates of k are in the reciprocal axes of the conventional cell.", "The remaining notes are on the crystal's structure and ground state.", "r²SCAN can choose the wrong magnetic order, or give one to a crystal that really has none."], "caution": "Some of these results are doubtful; see the notes after them.", "structure": {"cell": {"a": 7.311, "b": 10.575, "c": 10.509, "beta": 111.26}, "sites": [["Sb", "2a", 0, 0.1222, 0], ["Sb", "2a", 0.4669, 0.3652, 0.3994], ["P", "2a", 0.1912, 0.102, 0.3428], ["P", "2a", 0.3269, 0.3908, 0.0564], ["P", "2a", 0.5838, 0.0455, 0.3632], ["P", "2a", 0.6064, 0.1911, 0.7445], ["P", "2a", 0.6705, 0.3302, 0.99], ["O", "2a", 0.0754, 0.0586, 0.4285], ["O", "2a", 0.1043, 0.0502, 0.1966], ["O", "2a", 0.1806, 0.2867, 0.9921], ["O", "2a", 0.2208, 0.2438, 0.3459], ["O", "2a", 0.2987, 0.502, 0.9588], ["O", "2a", 0.3386, 0.4313, 0.198], ["O", "2a", 0.4003, 0.0312, 0.41], ["O", "2a", 0.5308, 0.0488, 0.7351], ["O", "2a", 0.5096, 0.2545, 0.6133], ["O", "2a", 0.542, 0.3317, 0.0815], ["O", "2a", 0.5373, 0.2468, 0.8615], ["O", "2a", 0.5958, 0.1752, 0.3156], ["O", "2a", 0.7026, 0.4571, 0.9437], ["O", "2a", 0.7531, 0.0115, 0.9798], ["O", "2a", 0.8302, 0.188, 0.8021], ["O", "2a", 0.8505, 0.2524, 0.0705]], "relaxed_in": "r²SCAN", "starting_structure": "a calculated one from the Materials Project"}, "values": {"refractive_index_at_long_wavelengths": 1.67, "electronic_permittivity": 2.79, "refractive_index_at_589_nm": 1.84, "refractive_index_at_589_nm_by_polarisation": {"at 47° from c": 1.68, "at 26° from a": 1.8, "along b": 2.04}, "birefringence_at_long_wavelengths": 0.11, "birefringence_at_589_nm": 0.354, "abbe_number": null, "onset_of_direct_absorption_at_1_per_μm_eV": 2.18, "onset_above_band_gap_eV": 0.77, "onset_of_direct_absorption_at_10_per_μm_eV": 2.27, "direct_absorption_at_589_nm_per_μm": 0, "efficiency_of_an_ideal_solar_cell_0.5_μm_thick_by_direct_absorption_percent": 6.4}, "ground_state": {"method": "r²SCAN", "program": "dft", "energy_above_hull_meV_per_atom": 54, "magnetic_order": "ferromagnetic", "kind_of_order_is_decided_in_this_method": false}, "notes_on_the_results": {"notes": ["Every transition is moved up by 0.72 eV, which makes the least direct gap 2.17 eV, as in HSE06. The band gap in HSE06 is 1.41 eV, and without a phonon or the flip of a spin nothing is absorbed between the two.", "The transition across r²SCAN's least direct gap, at a point near k = (0, 0.22, 0), is weak: its Kane energy 2|p|²/m is 0.01 eV, as a mean over polarisations. No transition at that point up to 3.0 eV higher has a mean Kane energy of 1 eV. But absorption is strong just above that gap, so the transition across the least direct gap doesn't describe the edge.", "Some polarisation reaches 1 per μm at 2.17 eV, but from 2.61 to 3.27 eV none does, and only at 3.52 eV do they all. The first polarisation lies at 23° from a and the last at 55° from c, 80° apart. In between, the strongest absorption falls back to 0.00 per μm, at 2.76 eV.", "Up to 9 eV, the mean ε₂, smoothed by 0.1 eV, has 5 peaks, of which the lowest in energy and the most prominent are 1.1 at 2.3 eV, 0.50 at 4.1 eV, 0.93 at 5.4 eV and 2.0 at 6.2 eV.", "The mean index doesn't rise from 656 nm to 486, where it is 1.75 and 1.51, so it has no Abbe number.", "Sunlight (AM1.5G) offers 32.5 mA/cm² above the band gap of 1.41 eV, of which a film 500 nm thick on a mirror, with no reflection at its front, absorbs 6.5 by direct transitions. With only the radiative loss of a perfect absorber with that gap, a film's efficiency would be 6.4%.", "A weaker band lies below the main absorption, and the onset at 1 per μm may be either's.", "The remaining notes are on the crystal's structure and ground state.", "The magnetic order is undecided, since the lowest states are too close to rank with confidence.", "The gap depends on the order: in r²SCAN and on the same k-points, another state, with opposed spins and no net moment, has a gap that is 0.15 eV wider.", "Where a spin is spread over several atoms, as here, the gap in r²SCAN was typically about half of HSE06's in our tests.", "By the formula's charges, its Sb has a partly filled s shell, so in the real crystal those ions may split into two valences, and have no moments. In our tests the lowest forms of BaBiO₃, SrBiO₃ and BiO₂ had two Bi sites and no moments."]}, "run_times": {"this_property": ["HSE06 single point with band energies (46 atoms, 12 k-points, bands at 8 k-points, spin-polarised): 1.7 min on 32 vCPUs (AMD EPYC).", "r²SCAN single point with independent-particle optics (46 atoms, 48 k-points, 305 bands, k·p interpolation between the k-points, spin-polarised): 4.3 min on 16 vCPUs (AMD EPYC).", "r²SCAN single point with independent-particle optics (46 atoms, 48 k-points, 1 k-point for the optics, 61 empty bands, spin-polarised): 3.7 min on 16 vCPUs (AMD EPYC).", "Together these used 3.0 vCPU-hours."]}}